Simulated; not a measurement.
{"material": "A free film of polar orthorhombic (Pmn2₁) HfO2 with (101) faces, 5 layers of cations thick, at its crystal's own lattice, bare", "series": ["A free film of HfO2 with faces that come from the fluorite cube's {100}, 5 layers of cations thick, at its crystal's own lattice, bare. What changes is the phase and its face.", "A free film of polar orthorhombic (Pmn2₁) HfO2 with (101) faces, at its crystal's own lattice, bare. What changes is the thickness."], "method": "Plane-wave PAW DFT in VASP 6.6.1, with static nuclei and a 600 eV cutoff, on a neutral periodic film of Hf10O20 with 14 Å of vacuum and a dipole correction. It was cut from the crystal's r²SCAN+rVV10 structure (indexed on a cell of 3.406, 5.131 and 3.787 Å at 90.0°, 90.0° and 90.0°), with a face of 5.093 × 5.131 Å at 90.0°. Energies are on a 2×2 k-mesh that is shifted off Γ. Levels are on a 2×2 one with Γ, which can miss a band's edge, and so are HSE06's energies, as differences from r²SCAN+rVV10's. One-shot HSE06 is HSE06's energy and levels on r²SCAN+rVV10's orbitals, without self-consistency. There is no vibrational energy, substrate or electrode. The learned potential PET-MAD, with an electrostatic term of ours, relaxed 406 arrangements of a face on 1 cut between the layers of cations, with the inside held, and then 48 whole films. With its steps, r²SCAN+rVV10 relaxed 2 structures, and this is the lowest. The others ended +2.47 eV from it. One that only DFT keeps may have little or no barrier against leaving its phase. No larger cell was searched, and no other phase unless the film fell into it. Every atom was free, with no symmetry. The other functionals' values are single points on that structure and on its crystal's. By our own marks, a film keeps its phase if at most a twentieth of its middle layers' bonds break, as few are new, and as vectors they lie within 0.35 Å of the crystal's on average. A bond that moves by over 1.2 Å counts as broken.", "known_errors": ["r²SCAN+rVV10's bare surface energies, as means over Wulff shapes, against 17 measured on oxides, nearly all by calorimetry on powders: 28% off on average (our mark is 25%), and 7 are too large in size; the changes between them are 79% off (mark 50%), and 37 of 49 go the right way. This missed our marks. The measurements disagree too: monoclinic ZrO2 has 3.45 J/m² by its heat of solution (Radha et al., 2009), and 1.93 by that of adsorbing water (Drazin and Castro, 2015).", "r²SCAN+rVV10's shifts of the outer atoms, against 18 from diffraction on TiO2, Al2O3, MgO and ZnO: 64% off on average (our mark is 40%), and 12 are too large in size; 16 of 18 have the right sign. This missed our marks.", "The crystals' ionisation energies in HSE06, one-shot or self-consistent, against 9 from photoemission on oxides and GaN: 7% off on average (our mark is 10%), and 3 are too large in size; the changes between them are 71% off (mark 50%), and 24 of 27 go the right way. This missed our marks.", "A search with twice the effort, from another seed, found a lower form, by over 0.02 J/m², in 0 of 40 bare films that keep their phase. The largest gain was 0.00 J/m², or 0% of their mean surface energy.", "The records give the forms so found, but a film with no such start may have missed as much.", "In PBEsol, Quantum ESPRESSO's energies for each area differ from VASP's by 1.1% on average, in 82 of our bare films.", "On average over the 348 of our bare HfO2 films that had both, one-shot HSE06 differs from self-consistent HSE06 by 0.3% in the energy for each area, +0.05 eV (+0.6%) in the ionisation energy and +0.13 eV (+2.5%) in the gap.", "Another code, our DFT code, with its own PAW files, puts the polar, antipolar and tetragonal crystals' r²SCAN+rVV10 energies over the monoclinic's within 2.1 meV per cation of VASP's, and within 3.5%."], "doubts": ["Some of these results are doubtful; see the notes after them."], "thickness_at_the_crystal's_density_nm": 1.27, "r²SCAN+rVV10_phase": "Of the 28 bonds that its middle has as cut, it has broken 2, and it has made 2 new. As vectors they lie 0.62 Å from the crystal's. The coordination there is 6.2. So it has left its phase, as it was cut. Of the compound's crystals that we calculated, each turned and strained to fit, the nearest to its middle is monoclinic (P2₁/c), with the atoms a root-mean-square 0.28 Å off, and the next is tetragonal (P4₂/nmc), at 0.29 Å. That is no close fit.", "energies": {"about": "The film's energy over that of its crystal, for the area of its two faces, so it's their mean.", "excess_energy_J_per_m2": {"r²SCAN+rVV10": 1.773, "r²SCAN": 1.459, "PBEsol": 1.425, "LDA": 1.764, "one-shot HSE06": 1.259, "HSE06": 1.256, "spread_as_percent_of_the_main_value": 29}, "the_compound's_usual_phase": "monoclinic (P2₁/c)", "the_film's_energy_over_that_phase's_crystal_meV_per_cation": {"r²SCAN+rVV10": 688.3, "r²SCAN": 601.1, "PBEsol": 580.0, "LDA": 676.5, "one-shot HSE06": 547.0, "HSE06": 545.2}, "its_own_crystal's_part_of_that_meV_per_cation": {"r²SCAN+rVV10": 109.9, "r²SCAN": 125.0, "PBEsol": 115.1, "LDA": 101.0, "one-shot HSE06": 136.2, "HSE06": 135.6}}, "r²SCAN+rVV10_stress": {"about": "The film's stress beyond its crystal's, as the mean of its two faces. It's positive where a face would shrink, and x is along the cell's first axis.", "excess_stress_N_per_m": {"xx": 2.15, "yy": 2.84, "xy": -0.71}}, "r²SCAN+rVV10_polarisation": {"the_crystal's_bound_charge_by_formal_charges": "0.66 e on each face of the cell (41 μC/cm²), positive on the top"}, "levels_eV": {"the_top's_vacuum_over_the_bottom's": {"r²SCAN+rVV10": -0.04, "r²SCAN": -0.04, "PBEsol": -0.04, "LDA": -0.04, "HSE06": -0.04}, "about_the_edges": "Against the vacuum beside each face. The film's own edges are its last filled and first empty levels, wherever in the film they lie.", "the_film's_own_edges": {"r²SCAN+rVV10": {"top": {"ionisation_energy": 7.47, "electron_affinity": 3.26}, "bottom": {"ionisation_energy": 7.51, "electron_affinity": 3.3}, "gap": 4.21}, "one-shot HSE06": {"top": {"ionisation_energy": 8.25, "electron_affinity": 2.81}, "bottom": {"ionisation_energy": 8.28, "electron_affinity": 2.85}, "gap": 5.43}, "HSE06": {"top": {"ionisation_energy": 8.19, "electron_affinity": 2.88}, "bottom": {"ionisation_energy": 8.23, "electron_affinity": 2.92}, "gap": 5.31}}}, "r²SCAN+rVV10_structure": {"about": "Coordinations are Hoppe's effective ones, with their weighted bond lengths. An anion's charge is Bader's, with its hydrogens'. A face's anions are those down to 1.2 Å under its outer layer of cations.", "space_group_within_0.05_A": "P1", "its_cut_leaves_two_like_faces": false, "the_crystal": {"coordination": 6.7, "bond_A": 2.128, "bader_charge_e": 2.66, "anions": ["4 O on 3 cations at 2.09 Å, -1.31 e", "4 O on 4 cations at 2.19 Å, -1.34 e"]}, "layers_of_cations_from_the_top": {"coordination": [4.8, 6.1, 6.2, 5.8, 4.8], "bond_A": [2.048, 2.105, 2.111, 2.085, 2.033], "bader_charge_e": [2.59, 2.65, 2.65, 2.64, 2.58]}, "spacings_between_them_A": [2.649, 2.649, 2.627, 2.718], "their_changes_from_the_crystal's_percent": [4.6, 4.6, 3.7, 7.3], "each_face's_anions_and_any_foreign_ones_inside": {"top": ["2 O on 2 cations at 2.02 Å, -1.27 e", "1 O on 3 cations at 2.05 Å, -1.28 e", "1 O on 4 cations at 2.23 Å, -1.36 e"], "bottom": ["2 O on 2 cations at 2.01 Å, -1.27 e", "2 O on 3 cations at 2.08 Å, -1.31 e"]}, "cell_A": [[5.093, 0.0, 0.0], [0.0, 5.131, 0.0], [0.0, 0.0, 26.6]], "fractional_positions": {"O": "0.8811 0.4353 0.7363; 0.3451 0.9266 0.7277; 0.3890 0.4356 0.6723; 0.8048 0.9726 0.6608; 0.8598 0.4822 0.6387; 0.2692 0.0185 0.6260; 0.3237 0.5148 0.5726; 0.7226 0.9752 0.5582; 0.7932 0.4700 0.5406; 0.1935 0.9302 0.5267; 0.2406 0.4339 0.4710; 0.6576 0.9589 0.4592; 0.7125 0.4644 0.4400; 0.1414 0.0003 0.4299; 0.1889 0.5296 0.3708; 0.6961 0.0478 0.3638; 0.7306 0.5868 0.3312; 0.2407 0.0833 0.3304; 0.2606 0.6112 0.2673; 0.7682 0.1180 0.2637", "Hf": "0.6371 0.6801 0.7025; 0.1094 0.1870 0.6950; 0.5721 0.2613 0.6055; 0.0236 0.7645 0.5929; 0.4904 0.6788 0.5059; 0.9452 0.1827 0.4933; 0.4096 0.2462 0.4031; 0.8882 0.7516 0.3986; 0.0195 0.3653 0.3002; 0.5231 0.8756 0.2971"}}, "notes_on_the_results": {"doubts": ["This film has left the phase that it was cut from, so its values are those of what it became, and its energy for each area isn't that phase's surface energy. "]}, "run_times": ["a crystal's r²SCAN+rVV10 relaxation in VASP, with steps from PET-MAD, 6 runs (12 atoms): 264 to 519 s each on 8 vCPUs (AMD EPYC).", "a search of the faces with the learned potential PET-MAD, 2 runs (30 atoms): 264 to 290 s each on 16 vCPUs (AMD EPYC, Intel Xeon).", "a film's r²SCAN+rVV10 relaxation in VASP, with steps from PET-MAD, 3 runs (30 atoms): 279 to 2,189 s each on 16 vCPUs (AMD EPYC).", "a film's single points in VASP, in r²SCAN+rVV10, r²SCAN, PBEsol and the LDA, with Bader's charges by critic2 (30 atoms): 499 s on 16 vCPUs (AMD EPYC).", "a film's one-shot HSE06 single point in VASP, after one in r²SCAN+rVV10 (30 atoms): 306 s on 16 vCPUs (AMD EPYC).", "a film's HSE06 single point in VASP, after one in r²SCAN+rVV10 (30 atoms): 1,999 s on 16 vCPUs (AMD EPYC).", "a crystal's single points in VASP, in r²SCAN+rVV10, r²SCAN, PBEsol and the LDA, with Bader's charges by critic2, 2 runs (12 atoms): 176 to 302 s each on 8 vCPUs (AMD EPYC).", "a crystal's one-shot HSE06 single point in VASP, after one in r²SCAN+rVV10, 3 runs (12 atoms): 91 to 155 s each on 8 vCPUs (AMD EPYC).", "a crystal's HSE06 single point in VASP, after one in r²SCAN+rVV10 (12 atoms): 715 s on 16 vCPUs (AMD EPYC).", "a crystal's HSE06 single point in VASP, after one in r²SCAN+rVV10, 2 runs (12 atoms): 583 to 634 s each on 32 vCPUs (AMD EPYC).", "a crystal's r²SCAN+rVV10 relaxation in VASP, with steps from PET-MAD, 3 runs (12 to 24 atoms): 415 to 482 s each on 16 vCPUs (AMD EPYC).", "a crystal's single points in VASP, in r²SCAN+rVV10, r²SCAN, PBEsol and the LDA, with Bader's charges by critic2 (12 atoms): 176 s on 16 vCPUs (AMD EPYC)."]}